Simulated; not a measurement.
{"formula": "Zr3Co2", "space_group": "C2/m", "property": "electric field gradients and quadrupole couplings", "method": {"name": "r²SCAN", "program": "dft", "known_error": "In our tests on 74 crystals, none a known magnet or with a U, 83 quadrupole couplings lay typically 10% from the measured ones, but small ones can be far off, and in four salts with nearly degenerate d orbitals Fe's Mössbauer splittings were mostly 1.6 to 3 times too large."}, "notes": ["The gradients are for atoms at rest. Vzz is the tensor's principal value of largest size. A coupling is the size of eQVzz/h, for the isotope's tabulated quadrupole moment Q (Stone, IAEA, INDC(NDS)-0833, 2021). A site's number counts its element's sites in the structure's order.", "The gradients are those of the magnetic state, whose order, uneven filling of the orbitals or slight distortion can give a site a gradient or an asymmetry that the structure's symmetry forbids. Where it makes a site's atoms differ, the largest is given. An NQR line leaves out the hyperfine field of that order, which would split it.", "The remaining notes are on the crystal's structure and ground state.", "r²SCAN puts the magnetic metals Cr, Fe and Co too low in energy beside many of their compounds, so one that has been made can seem unstable, most of all where that element is among its competing phases.", "r²SCAN can give a metal moments that are too large, or that the real one lacks, and can choose the wrong order."], "caution": "Some of these results are doubtful; see the notes after them.", "structure": {"cell": {"a": 12.945, "b": 3.217, "c": 9.011, "beta": 106.92}, "sites": [["Zr", "4i", 0.0953, 0, 0.1689], ["Zr", "4i", 0.3526, 0, 0.1209], ["Zr", "4i", 0.3662, 0, 0.4973], ["Co", "4i", 0.029, 0, 0.6573], ["Co", "4i", 0.247, 0, 0.7329]], "relaxed_in": "r²SCAN", "starting_structure": "a calculated one, made by putting other elements into a structure from the Materials Project or the Crystallography Open Database and relaxing it with the learned potential PET-OMat"}, "values": {"sites": {"Zr1": {"Vzz_1e21_V_per_m2": -3.84, "asymmetry": 0.21, "isotope": "91Zr", "quadrupole_coupling_size_MHz": 16.3, "highest_NQR_line_MHz": 4.86}, "Zr2": {"Vzz_1e21_V_per_m2": 1.21, "asymmetry": 0.35, "isotope": "91Zr", "quadrupole_coupling_size_MHz": 5.16, "highest_NQR_line_MHz": 1.51}, "Zr3": {"Vzz_1e21_V_per_m2": -2.68, "asymmetry": 0.87, "isotope": "91Zr", "quadrupole_coupling_size_MHz": 11.4, "highest_NQR_line_MHz": 3.08}, "Co1": {"Vzz_1e21_V_per_m2": 4.03, "asymmetry": 0.18, "Vzz_axis": "along b", "isotope": "59Co", "quadrupole_coupling_size_MHz": 40.9, "highest_NQR_line_MHz": 8.74}, "Co2": {"Vzz_1e21_V_per_m2": 7.63, "asymmetry": 0.23, "Vzz_axis": "along b", "isotope": "59Co", "quadrupole_coupling_size_MHz": 77.5, "highest_NQR_line_MHz": 16.5}}}, "ground_state": {"method": "r²SCAN", "program": "dft", "energy_above_hull_meV_per_atom": 63, "magnetic_order": "ferrimagnetic", "kind_of_order_is_decided_in_this_method": false}, "notes_on_the_results": {"notes": ["By Löwdin's projections, Co1's d orbitals hold 7.86 electrons, and dxy + dx²−y² − (dxz + dyz)/2 − dz² is +0.04, with z along the axis of Vzz; Co2's d orbitals hold 7.87 electrons, and dxy + dx²−y² − (dxz + dyz)/2 − dz² is +0.06, with z along the axis of Vzz. These counts move charge from anions to cations, so they compare only between sites with like neighbours, and to about 0.03 electron. A positive imbalance makes Vzz more positive, but uneven p orbitals, which aren't counted, often outweigh it.", "At Zr1, Zr2 and Zr3, a coarser mesh of k-points may change the gradient by up to a quarter, or by 0.04 × 10²¹ V/m² where it is small.", "Where the asymmetry is near 1, Vzz's sign and axis say little.", "The remaining notes are on the crystal's structure and ground state.", "The magnetic order is undecided, since the lowest states are too close to rank with confidence."]}, "run_times": {"this_property": ["r²SCAN single point with electric field gradients, 2 runs (10 atoms, spin-polarised): 2.2 min (1,152 k-points) and 4.2 min (2,400 k-points) on 16 vCPUs (AMD EPYC).", "r²SCAN single point (10 atoms, 640 k-points, spin-polarised): 90 s on 16 vCPUs (AMD EPYC).", "Together these used 2.1 vCPU-hours."]}}